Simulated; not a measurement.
{"formula": "Mg3PtBi", "space_group": "P2_1/m", "property": "orbital make-up of the electronic states", "method": {"name": "r²SCAN, with Löwdin's projections of the states", "program": "our DFT code", "known_error": "In our tests on 61 crystals, our DFT code and VASP agreed within 0.05 eV on a centre and 1 point on a share nine times in ten, but another choice of orbitals often changes a share by 10 to 60% of itself, and typically moves a centre by 0.1 eV, or by 0.3 for an early metal's d and 0.7 for a metal's p."}, "notes": ["Our DFT code projects the states on free atoms' orbitals, made orthogonal by Löwdin's method, and our own script averages over energy, so counts and shares are approximate.", "A shell's centre is the mean energy of the middle 80% of its filled states, over all its element's atoms, and its marks are the means around their 10% and 90% points. Its count includes its share of the bonds, so a formally empty shell has one too.", "Energies are from the Fermi level, and states are counted down to −12 eV, or −17 for Bi 6s and Bi 6p. A shell may have gaps between its marks, so its centre is a mean and needn't be a level. Weight in a distant band can pull a mark far out, and the centre too.", "Densities of states are of both spins, and are converged to about 5%, except beside narrow peaks and in dips. Those at the Fermi level are averaged over about 0.1 eV, so beside a steep edge they take in its tail.", "These states are calculated without spin–orbit coupling, which would split Bi 6p and Pt 5d."], "caution": "Some of these results are doubtful; see the notes after them.", "values": {"filled_shells": {"Pt 5d": {"electrons_per_atom": 9.5, "centre_eV": -3.3, "lower_mark_eV": -4.8, "upper_mark_eV": -1.9}, "Bi 6s": {"electrons_per_atom": 1.9, "centre_eV": -11.34, "lower_mark_eV": -11.7, "upper_mark_eV": -8.1}, "Bi 6p": {"electrons_per_atom": 4.7, "centre_eV": -2.81, "lower_mark_eV": -5.0, "upper_mark_eV": -1.0}}, "states_at_the_fermi_level_per_eV_per_atom": 0.25, "mean_states_per_eV_per_atom_in_ranges_from_the_fermi_level": {"−1.5 to 0 eV": 0.29, "−0.3 to 0 eV": 0.21, "0 to 0.3 eV": 0.28, "0 to 1.5 eV": 0.32}, "shares_at_the_fermi_level_percent": {"Bi 6p": 19, "Pt 5d": 11, "Bi 6s": 2, "the rest": 68}, "states_at_the_fermi_level_per_eV_per_atom_of_its_element": {"Pt 5d": 0.14, "Bi 6s": 0.025, "Bi 6p": 0.24}}, "structure": {"cell": {"a": 7.239, "b": 4.347, "c": 7.604, "beta": 108.77}, "sites": [["Mg", "2e", 0.0342, 0.25, 0.2358], ["Mg", "2e", 0.3125, 0.25, 0.9413], ["Mg", "2e", 0.6926, 0.25, 0.396], ["Pt", "2e", 0.075, 0.25, 0.6119], ["Bi", "2e", 0.6602, 0.25, 0.7886]], "relaxed_in": "r²SCAN", "starting_structure": "a calculated one from the Alexandria database"}, "ground_state": {"method": "r²SCAN", "program": "our DFT code", "energy_above_hull_meV_per_atom": 91, "magnetic_order": "none"}, "notes_on_the_results": {"notes": ["Within 1.5 eV of the Fermi level the density of states, per eV and atom and averaged over about 0.1 eV, is highest (0.59) at the lower end of that range. Within 1.5 eV of the Fermi level it is lowest (0.20) at −0.20 eV.", "The rest of the states lies in shells that aren't named, such as most elements' outer s, or in no orbital, as between the atoms. At the Fermi level it is so large that the named shells are a poor description. Most metals' empty p shells aren't projected on, so their neighbours' counts and shares take in part of that weight.", "The remaining notes are on the crystal's structure and ground state.", "The crystal's relaxation moved far from the starting structure."]}, "run_times": {"this_property": ["Our DFT code, r²SCAN single point with density of states (10 atoms, 200 k-points, 1,350-point k-mesh for the density of states): 27 s on 16 vCPUs (AMD EPYC)."]}}